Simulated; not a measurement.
{"formula": "Sc4CuGa3", "space_group": "R-3m", "property": "relaxed structure and formation energy", "method": {"name": "r²SCAN", "program": "dft", "known_error": "On alloys and other crystals with few anions or none in our tests, it missed measured formation enthalpies by 0.05 eV per atom and volumes by 1.5% on average. Its competing phases and elements may have used any of our builds. Put on one zero, their energies agreed within 0.13 meV per atom in nine of ten, but about one magnetic run in fifty ended in another state."}, "notes": ["A learned potential took the relaxation's first steps, and DFT finished it. No distortion of lower symmetry was looked for, except any that an order of spins or orbitals brings, so the crystal may be unstable against one.", "The hull is built from a list of measured and predicted phases of these elements, in the same method. Most of those were relaxed by a learned potential and then loosely by DFT, which in a few left the potential's cell as it was.", "In our tests the cohesive energies of 22 transition metals missed by 0.4 eV per atom on average, and a compound carries its elements' errors in proportion.", "The states at the Fermi level are averaged over about 0.1 eV.", "A label such as Sc1 counts that element's sites, in the structure's order.", "The formation energy is relative to hcp Sc (ferromagnetic in r²SCAN, unlike the real metal; the moments lower that metal by about 40 meV per Sc atom), fcc Cu and α-Ga.", "Our list of phases has no other structure of this formula, so none was compared."], "values": {"formation_energy_eV_per_atom": -0.564, "energy_above_hull_meV_per_atom": 48, "cohesive_energy_eV_per_atom": 4.13, "band_gap_eV": 0.0, "states_at_fermi_level_per_eV_per_atom": 0.68, "unenhanced_sommerfeld_coefficient_mJ_per_K2_per_mol_of_atoms": 1.61, "density_g_per_cm3": 5.14, "volume_Å3_per_atom": 18.28, "magnetic_order": "none", "dimensions_of_bonding": 3, "is_polar": false, "nearest_neighbours_Å": {"Sc–Ga": 2.8, "Sc–Cu": 2.85}, "neighbours": {"Sc1": "1 Cu at 2.85 Å, 7 Ga (6 at 2.88 and 1 at 2.98 Å) and 6 Sc (3 at 3.31 and 3 at 3.36 Å)", "Sc2": "5 Ga (1 at 2.80, 3 at 2.86 and 1 at 2.91 Å), 3 Cu at 2.86 Å and 6 Sc (3 at 3.29 and 3 at 3.31 Å)", "Cu": "8 Sc (2 at 2.85 and 6 at 2.86 Å) and 6 Ga at 3.29 Å", "Ga1": "8 Sc (6 at 2.88 and 2 at 2.91 Å) [cube]", "Ga2": "8 Sc at 2.80 to 2.98 Å and 3 Cu at 3.29 Å"}, "shortest_distances_of_other_pairs_Å": {"Ga–Ga": 3.35}, "lowest_mixture_of_other_formulas": [{"formula": "Sc3Ga2", "space_group": "I4/mcm", "share_of_atoms": 0.625, "formation_energy_eV_per_atom": -0.643, "structure_is_from": "the Materials Project"}, {"formula": "ScCuGa", "space_group": "Imm2", "share_of_atoms": 0.375, "formation_energy_eV_per_atom": -0.561, "structure_is_from": "Alexandria"}], "energy_above_that_mixture_meV_per_atom": 48}, "structure": {"cell": {"a": 4.688, "c": 23.058}, "sites": [["Sc", "6c", 0, 0, 0.1235], ["Sc", "6c", 0, 0, 0.3738], ["Cu", "3a", 0, 0, 0], ["Ga", "3b", 0, 0, 0.5], ["Ga", "6c", 0, 0, 0.2525]], "relaxed_in": "r²SCAN", "before_relaxation": {"source": "a calculated one from the Alexandria database", "space_group": "R-3m", "cell": {"a": 4.715, "c": 23.182}, "sites": [["Sc", "6c", 0, 0, 0.1234], ["Sc", "6c", 0, 0, 0.3738], ["Cu", "3a", 0, 0, 0], ["Ga", "3b", 0, 0, 0.5], ["Ga", "6c", 0, 0, 0.2525]]}}, "notes_on_the_results": {"notes": ["The relaxed crystal is itself among the listed phases, one from Alexandria.", "No lower state came from starting with parallel or opposed spins. The first, coarse run had moments, which died in the relaxation."]}, "run_times": {"relaxation_and_ground_state": ["The learned potential PET-MAD, first guess at the structure, which DFT may not use (8 atoms): 18 s on 4 vCPUs (AMD EPYC).", "r²SCAN single point, 11 runs: from 10 s (8 atoms, 256 k-points, light settings) to 34 s (16 atoms, 128 k-points, spin-polarised, light settings) on 4 vCPUs (AMD EPYC), summing to 3.6 min.", "r²SCAN relaxation, 2 runs (8 atoms, 256 k-points, spin-polarised, 5 steps): 12 s each on 16 vCPUs (AMD EPYC).", "r²SCAN single point with band energies (8 atoms, 338 k-points, bands at 154 k-points): 20 s on 4 vCPUs (AMD EPYC).", "Together these used 23 vCPU-minutes."]}}